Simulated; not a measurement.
{"formula": "Ti2WC3", "space_group": "C2/m", "property": "Bader charges", "method": {"name": "r²SCAN, with Bader's analysis of the density", "program": "our DFT code", "known_error": "In our tests on over 100 crystals, our DFT code's and VASP's mean charges of an element differed by 0.01 e in the median, and by about 0.3 e at most, in perchlorates, where our DFT code's match a calculation with all the electrons."}, "notes": ["A Bader charge is not an oxidation state: in a salt it's usually smaller, and in an alloy it also counts how the atoms share the space.", "Our own script averages the atoms' charges, and gives any maximum of the density on a bond between two like atoms of a non-metal or metalloid to those atoms.", "Electrons between the atoms, as in an electride, count as an atom's unless the density has a maximum there.", "The values leave out spin–orbit coupling."], "values": {"mean_charges_e": {"Ti": 1.78, "W": 1.77, "C": -1.77}, "mean_basin_volumes_Å3": {"Ti": 7.7, "W": 11.1, "C": 11.4}}, "structure": {"cell": {"a": 5.295, "b": 9.168, "c": 5.313, "beta": 109.39}, "sites": [["Ti", "2a", 0, 0, 0], ["Ti", "2d", 0, 0.5, 0.5], ["Ti", "4g", 0, 0.3354, 0], ["W", "4h", 0, 0.1665, 0.5], ["C", "4i", 0.2506, 0, 0.7474], ["C", "8j", 0.2492, 0.3339, 0.7501]], "relaxed_in": "r²SCAN", "starting_structure": "a calculated one, made by putting other elements into a structure from the Materials Project or the Crystallography Open Database and relaxing it with the learned potential PET-OMat"}, "ground_state": {"method": "r²SCAN", "program": "our DFT code", "energy_above_hull_meV_per_atom": 41, "magnetic_order": "none"}, "notes_on_the_results": {"notes": ["The remaining notes are on the crystal's structure and ground state.", "The crystal lies 41 meV per atom above another structure of this formula, one from our own calculations in space group P6_3/mmc."]}, "run_times": {"this_property": ["Our DFT code, r²SCAN single point with Bader charges (12 atoms, 768 k-points): 16 s on 16 vCPUs (AMD EPYC)."]}}